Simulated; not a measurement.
{"formula": "RbAlThSe4", "space_group": "P2_1/m", "property": "orbital make-up of the electronic states", "method": {"name": "r²SCAN+rVV10, with Löwdin's projections of the states", "program": "our DFT code", "known_error": "In our tests on 61 crystals, our DFT code and VASP agreed within 0.05 eV on a centre and 1 point on a share nine times in ten, but another choice of orbitals often changes a share by 10 to 60% of itself, and typically moves a centre by 0.1 eV, or by 0.3 for an early metal's d and 0.7 for a metal's p."}, "notes": ["Our DFT code projects the states on free atoms' orbitals, made orthogonal by Löwdin's method, and our own script averages over energy, so counts and shares are approximate.", "A shell's centre is the mean energy of the middle 80% of its filled states, over all its element's atoms, and its marks are the means around their 10% and 90% points. Its count includes its share of the bonds, so a formally empty shell has one too.", "Energies are from the valence-band top, and states are counted down to −12 eV, or −17 for Rb 4p, Al 3p, Th 6d and Se 4p. A shell may have gaps between its marks, so its centre is a mean and needn't be a level. Weight in a distant band can pull a mark far out, and the centre too.", "The shares of the highest filled and the lowest empty state are means over any states that are degenerate with them. Those within 0.3 eV can differ, since a flatter band nearby can outweigh that state.", "In reality the 5f states of Th are much changed by spin–orbit coupling and by correlation, which are left out, so their figures are only a rough guide.", "The rest of the states lies in shells that aren't named, such as most elements' outer s, or in no orbital, as between the atoms. Most metals' empty p shells aren't projected on, so their neighbours' counts and shares take in part of that weight.", "The d shell of Th is wide enough to take in part of the neighbours' states, so its weight in the filled states can be too high.", "The f shell of Th is empty in the free atom, so its count is mixed in from other states, and its weight in the filled states depends much on the projection.", "r²SCAN puts the empty f levels of Th too low, so their share of the lowest empty states can be too high.", "These states are calculated without spin–orbit coupling, which would split Rb 4p, Se 4p, Th 5f and Th 6d.", "The remaining notes are on the crystal's structure and ground state.", "The gap in r²SCAN+rVV10 is typically 20 to 30% too narrow, by our tests."], "structure": {"cell": {"a": 6.792, "b": 6.935, "c": 9.311, "beta": 109.08}, "sites": [["Rb", "2e", 0.2477, 0.25, 0.442], ["Al", "2e", 0.7204, 0.25, 0.8244], ["Th", "2e", 0.2669, 0.25, 0.9452], ["Se", "2e", 0.9179, 0.25, 0.6605], ["Se", "2e", 0.9361, 0.25, 0.0818], ["Se", "4f", 0.4808, 0.5102, 0.789]], "relaxed_in": "r²SCAN+rVV10", "starting_structure": "a calculated one from the Alexandria database"}, "values": {"filled_shells": {"Rb 4p": {"electrons_per_atom": 6.0, "centre_eV": -10.61, "lower_mark_eV": -10.7, "upper_mark_eV": -10.5}, "Al 3p": {"electrons_per_atom": 1.7, "centre_eV": null, "lower_mark_eV": null, "upper_mark_eV": -2.0}, "Th 6d": {"electrons_per_atom": 2.2, "centre_eV": null, "lower_mark_eV": null, "upper_mark_eV": -1.3}, "Th 5f": {"electrons_per_atom": 0.6, "centre_eV": -1.46, "lower_mark_eV": -3.3, "upper_mark_eV": -0.7}, "Se 4p": {"electrons_per_atom": 4.7, "centre_eV": -2.04, "lower_mark_eV": -4.0, "upper_mark_eV": -0.8}}, "shares_within_0.3_eV_of_the_valence_band_top_percent": {"Se 4p": 92, "Th 5f": 3, "Th 6d": 3, "the rest": 3}, "shares_within_0.3_eV_of_the_conduction_band_bottom_percent": {"Th 6d": 57, "Th 5f": 21, "Se 4p": 7, "Al 3p": 2, "the rest": 12}, "shares_of_the_highest_filled_state_percent": {"Se 4p": 94, "Th 6d": 4, "the rest": 2}, "shares_of_the_lowest_empty_state_percent": {"Th 6d": 68, "Se 4p": 7, "Th 5f": 6, "Al 3p": 2, "the rest": 16}}, "ground_state": {"method": "r²SCAN+rVV10", "program": "our DFT code", "energy_above_hull_meV_per_atom": 32, "magnetic_order": "none"}, "notes_on_the_results": {"notes": ["Part of Al 3p lies far down, among the s bands, which pull its lower mark down to −12.3 eV, and can pull its centre too, which comes out at −5.86 eV, so neither is given as a value.", "Part of Th 6d lies far down, among the s bands, which pull its lower mark down to −11.4 eV, and can pull its centre too, which comes out at −3.40 eV, so neither is given as a value.", "The highest energy at which Rb 4p holds most of the states is −10.52 eV, and the next band begins 5.10 eV above that."]}, "run_times": {"this_property": ["Our DFT code, r²SCAN+rVV10 single point with density of states (14 atoms, 48 k-points, 504-point k-mesh for the density of states): 29 s on 16 vCPUs (AMD EPYC)."]}}